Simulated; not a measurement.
{"property": "capture of carriers at a defect's level", "host": "wurtzite GaN", "formula": "GaN", "space_group": "P6_3mc", "defect": "Pt on a site of Ga", "symbol": "Pt_Ga", "level": "(-1/-2)", "series": ["Capture at the levels of Pt_Ga in wurtzite GaN", "Capture at the (-1/-2) level of Pt_Ga in wurtzite GaN, alone and with a neighbouring defect", "Capture at the (-1/-2) level of defects on a site of Ga in wurtzite GaN", "Capture at the (-1/-2) level of Pt on a cation's site, in several hosts"], "method": "Every value is calculated by DFT, and not measured, in our plane-wave PAW DFT code. Each is under its method's name: the screened hybrid HSE06; DD-r²SCAN, which is r²SCAN with a share of 1/ε∞ = 0.184 of unscreened exact exchange; the middle-range hybrid HISS; or plain r²SCAN, whose gap is too narrow. The cell has 156 sites, on r²SCAN's lattice, with one mean-value k-point and smooth cutoffs centred on 480 eV (HSE06 and HISS) and 570 eV (DD-r²SCAN and r²SCAN). Each charge's start came from a search of many sites, shapes and spins in r²SCAN and HSE06. HSE06 relaxed those starts. To find two states that a downhill path joins, one charge's structure is then given the other charge and relaxed. Each method relaxed both states at those spins, and followed each along the line through the minima, with closed shells kept unpolarised. Lower electronic states were searched for at both minima's structures, and not at the other points. The points take a looser SCF tolerance than the default, which moved a test's energy by under 0.2 meV. Where the carrier leaves its orbital on the defect, the difference of the two curves is extended as a straight line. Levels have Kumagai and Oba's correction (Phys. Rev. B 89, 195205), and count from that method's own band edges. The ions beyond the cell are added, as a second vibration that a point charge displaces, to the relaxation energies, Huang–Rhys factors, light, barriers and cross-sections. Cross-sections follow Alkauskas, Yan and Van de Walle (Phys. Rev. B 90, 075202), on each method's anharmonic curves. All take HSE06's electron–phonon coupling with the bands within 26 meV of the edge, uncorrected for the cell's charge, and a point charge's Sommerfeld factor at HSE06's harmonic mean mass. That analysis is by our own code. There is no spin–orbit coupling, dispersion term, vibrational entropy or narrowing of the gap by vibrations.", "lab_check": {"result": "This kind missed most of the marks that were set before it was compared with measurements. Only its levels passed. The figures are HSE06's, mostly for Si, Ge and GaN, and no gate oxide or silicon nitride was checked.", "levels": "Passed in HSE06 and DD-r²SCAN, and missed in the other two. 55 of 57 were found, and missed by 0.13 eV on average (10% of the gap), and by up to 0.67. DD-r²SCAN's missed by 0.13, HISS's by 0.18 and r²SCAN's by 0.28. Differences within a host missed by 0.14 eV, which is 90% of their mean size, though those over 0.2 eV had the right sign in 93% of pairs. The only three in oxides (Ga₂O₃ and ZnO) were all about 0.4 eV too shallow (34 to 71% of their depth). HSE06's gaps of GaN and AlN are 8% too narrow, and the other hybrids' 5 to 16% too wide. Oxides' gaps may be further off.", "relaxation_energies": "Missed. 20 were too large by 0.17 eV on average (53% of the measured mean), as an offset and not a factor, and the other hybrids' were larger still. In GaN about 0.07 eV of that comes from how the measured ones are defined. Changes within a host were good to 28%, and those over 0.1 eV had the right sign in 96% of pairs. Ten phonon energies were 37% too low, largely as they leave out the ions beyond the cell.", "light": "Missed. All 16 energies were too low, by 0.45 eV on average (17%; DD-r²SCAN's missed by 12% and HISS's by 11%) and by up to 1.3 in ZnO, though changes over 0.2 eV within a host all had the right sign. Ten widths in GaN were within 11% on average, but their order was unreliable.", "cross_sections": "Missed badly. 30 of 44 got a value. The 16 that release under three times their relaxation energy were off by a median factor of 10, and by up to 10⁵. The other 14 were off by a median factor of about 6,000, and by up to 10¹⁰ or more, nearly all too low, as were all 7 at attractive centres.", "barriers": "Missed. The cross-sections' own had a value for only 11, which missed by 0.02 eV on average, or as much as their size. Of the 16 classical barriers on the curves, 8 were under 0.1 eV, and the rest were 0.12 to 2.3 eV. So a high barrier or a small cross-section here doesn't show that the real capture is slow."}, "known_error": "A random sample, of 69 levels of 25 defects, was repeated in HSE06 in a cell about twice as large, at one k-point. In gaps over 2 eV the levels moved by 0.3% of the gap on average, the relaxation energies by 1.5% of their mean and the barriers by 5% of theirs. In narrower gaps those were 1.3%, 7% and 27%, the last mostly in a few cases. Cross-sections typically moved under twofold, but at worst by over 10⁵ (in Ge). By the later, fuller set of those repeats, about one in nine distances between the minima, and one in seven Huang–Rhys factors, moved by 10% or more. Searching 26 crossings in all coordinates changed their barriers by about 20% of their mean, and lowered 5 by over 0.1 eV. In a small cell, VASP's HSE06 repeated 172 sums of the two relaxation energies to 0.3% of their mean in the wider gaps, and to 0.5% in the narrower. In one more it ended in another electronic state, and was 55% higher. A barrier that rests on an extended curve is rough. Searching 47 defects again, with three times the random moves, found a state that was over 0.1 eV lower at 5 of their 154 stable charges (3%), all in oxides.", "definitions": "Q is the mass-weighted distance along the straight line from the higher charge's minimum (x = 0) to the lower's (x = 1). A charge's relaxation energy is its energy at the other's structure above its own minimum. Its phonon energy is from the cell's curvature along Q about that minimum, and its Huang–Rhys factor counts the phonons in its relaxation. A barrier on the curves is the least classical energy at which the two states meet, with the carrier at its band's edge. Tunnelling or a crossing off the line can make a real activation energy far lower, and a repulsive centre's field adds to it. Marcus's is (released − λ)²/4λ, for the mean relaxation energy λ, where the two are within twofold. A capture is inverted if it releases more than the final charge's relaxation energy. Light's energies are vertical ones, between the level and that band's edge. They're given where they lie in the gap and both charges keep the carrier on the defect, and don't show that it glows. A width is at half height, for a Gaussian. It takes one vibration along the line for all those in the cell, and so is narrower than they would give wherever soft and stiff ones both take part. A cross-section is for direct capture by many phonons alone, into one final structure, and is the coefficient over √(3kT/m), with the density-of-states mass. It leaves out capture through excited or hydrogen-like states, other vibrations, Auger capture and light, so a real one can be far larger. The carrier is taken to be in its band, though many oxides trap holes by themselves. A host's atom between the sites, with an empty site beside it, has sometimes just swung aside by about 1 Å, with its bonds whole. A small v is a vacancy.", "notes_with_values_in_HSE06_unless_they_name_another_method": ["Some of these results are doubtful; see the notes after them."], "band_gap_eV": {"HSE06": 3.21, "DD-r²SCAN": 3.69, "HISS": 4.06, "r²SCAN": 2.36}, "level_above_valence_band_eV": {"HSE06": 3.06, "DD-r²SCAN": 3.32, "HISS": 3.5, "r²SCAN": 2.54}, "distance_between_the_minima_u½Å": {"HSE06": 5.0, "DD-r²SCAN": 5.1, "HISS": 5.09, "r²SCAN": 5.2}, "longest_move_of_an_atom_Å": {"HSE06": 0.34, "DD-r²SCAN": 0.35, "HISS": 0.35, "r²SCAN": 0.35}, "part_of_each_relaxation_energy_from_ions_beyond_the_cell_eV": 0.14, "states": [{"charge": -1, "net_spin_μB": 2, "structure_in_HSE06": "One Pt lies on a 4-fold site of Ga, with 4 N at 2.09 to 2.18 Å.", "relaxation_energy_eV": {"HSE06": 0.83, "DD-r²SCAN": 0.87, "HISS": 0.9, "r²SCAN": 0.77}, "phonon_energy_meV": {"HSE06": 18, "DD-r²SCAN": 18, "HISS": 19, "r²SCAN": 16}, "Huang_Rhys_factor": {"HSE06": 40.0, "DD-r²SCAN": 42.0, "HISS": 41.0, "r²SCAN": 41.0}}, {"charge": -2, "net_spin_μB": 1, "structure_in_HSE06": "One Pt lies 0.52 Å from a 4-fold site of Ga, with 4 N at 2.04 to 2.62 Å.", "relaxation_energy_eV": {"HSE06": 0.71, "DD-r²SCAN": 0.74, "HISS": 0.77, "r²SCAN": 0.67}, "phonon_energy_meV": {"HSE06": 15, "DD-r²SCAN": 15, "HISS": 16, "r²SCAN": 15}, "Huang_Rhys_factor": {"HSE06": 39.0, "DD-r²SCAN": 40.0, "HISS": 42.0, "r²SCAN": 36.0}}], "electron_capture": {"reaction": "Pt_Ga(-1) + e⁻ → Pt_Ga(-2)", "centre": "repulsive", "energy_released_eV": {"HSE06": 0.16, "DD-r²SCAN": 0.37, "HISS": 0.55, "r²SCAN": -0.17}, "barrier_on_the_curves_eV": {"DD-r²SCAN": 0.07, "HISS": 0.02}, "Marcus's_barrier_eV": {"HSE06": 0.12, "DD-r²SCAN": 0.06, "HISS": 0.02, "r²SCAN": 0.28}, "absorbed_light_that_frees_the_carrier_eV": {"HSE06": 0.98, "DD-r²SCAN": 1.23, "HISS": 1.45, "r²SCAN": 0.59}, "direct_multiphonon_cross_section_at_300_K_cm²": {"HSE06": 7.2e-19, "DD-r²SCAN": 1.5e-17, "HISS": 1e-16, "r²SCAN": 5.2e-22}, "its_range_among_the_hybrids_in_decades": 2.1, "in_HSE06": {"coupling_eV_per_u½Å": 0.014, "coupling_taken_at": "Pt_Ga(-2)", "Sommerfeld_factor_at_300_K": 0.034, "coefficient_at_300_K_cm³_per_s": 1.9e-11, "cross_section_cm²": {"150 K": 7.9e-21, "450 K": 4e-18}, "its_activation_energy_near_300_K_eV": 0.13}}, "hole_capture": {"reaction": "Pt_Ga(-2) + h⁺ → Pt_Ga(-1)", "centre": "attractive", "energy_released_eV": {"HSE06": 3.06, "DD-r²SCAN": 3.32, "HISS": 3.5, "r²SCAN": 2.54}, "barrier_rests_on_an_extended_curve_in": "HSE06, DD-r²SCAN, HISS and r²SCAN", "barrier_on_the_curves_eV": {"DD-r²SCAN": "over 2.5"}, "Marcus's_barrier_eV": {"HSE06": 1.71, "DD-r²SCAN": 1.98, "HISS": 2.15, "r²SCAN": 1.16}, "emitted_light_eV": {"HSE06": 2.23, "DD-r²SCAN": 2.46, "HISS": 2.61, "r²SCAN": 1.77}, "its_width_at_0_K_eV": {"HSE06": 0.34, "DD-r²SCAN": 0.34, "r²SCAN": 0.33}, "doubts_on_the_cross_section": "In HSE06 the capture releases over three times its relaxation energy, where one vibration gives far too little, and other routes usually take over. An attractive centre often captures much faster through its hydrogen-like states.", "direct_multiphonon_cross_section_at_300_K_cm²": {"HSE06": "under 1e-24", "DD-r²SCAN": "under 1e-24", "HISS": "under 1e-24", "r²SCAN": "under 1e-24"}, "in_HSE06": {"coupling_eV_per_u½Å": 0.0053, "coupling_taken_at": "Pt_Ga(-2)", "Sommerfeld_factor_at_300_K": 23.0}}, "agreement_between_methods": {"the_level_lies": {"in the gap's upper half": "HSE06, DD-r²SCAN and HISS", "outside the gap": "r²SCAN"}, "the_lower_barrier_on_the_curves_is": {"the electron's": "HSE06, DD-r²SCAN, HISS and r²SCAN"}, "the_electron's_capture_is": {"not inverted": "HSE06, DD-r²SCAN, HISS and r²SCAN"}, "the_hole's_capture_is": {"inverted": "HSE06, DD-r²SCAN, HISS and r²SCAN"}, "range_of_λ_among_the_hybrids_as_percent_of_its_mean": 8}, "atoms_in_HSE06": {"orbital_that_takes_the_carrier": "By Löwdin's projections at x = 0.5 and one k-point, which can make like atoms differ, it has 50% on Pt1 (mostly d) and 22% on N4 (mostly p), and 2% on the half of the atoms that is furthest from the defect.", "bonds_and_near_distances_that_change_most_Å_from_-1_to_-2": ["N4–Pt1 2.179 → 2.622", "Ga3–N4 1.911 → 1.854", "N4–Ga2 1.912 → 1.855", "N1–Pt1 2.089 → 2.045", "Ga4–N4 1.897 → 1.860", "Ga1–N1 1.896 → 1.864"], "columns": "atom | place at x = 0, in Å from the defect's middle | move to x = 1, in Å | moments at x = 0 and 1, in μB | Bader charges likewise", "nearest_atoms": ["Pt1 | 0.00 0.00 0.00 | -0.28 0.15 0.13 | 1.14 0.60 | 0.48 0.13", "N1 | 0.00 0.00 2.09 | 0.06 -0.03 0.05 | 0.06 0.07 | -1.59 -1.57", "N4 | 1.68 -0.97 -0.99 | 0.10 -0.06 0.01 | 0.16 0.00 | -1.53 -1.65", "Ga1 | 1.62 -0.94 2.38 | 0.04 -0.03 -0.01 | 0.02 0.01 | 1.70 1.70", "Ga2 | 1.59 -2.74 -0.27 | 0.02 0.01 0.00 | 0.02 0.00 | 1.69 1.69", "Ga3 | 3.17 -0.01 -0.27 | 0.01 -0.02 0.00 | 0.02 0.00 | 1.69 1.69", "Ga4 | 1.59 -0.92 -2.89 | 0.01 -0.01 0.05 | 0.01 0.00 | 1.69 1.69"]}, "curves_in_HSE06": {"columns": "x | Q in u½Å | the cell's energy in eV above its own minimum, of Pt_Ga(-1) | of Pt_Ga(-2). Brackets mark a point that the curve leaves out, as one charge's electrons are changing their state there or before it, and a dash one that wasn't obtained.", "points": ["-1.23 | -6.14 | 2.695 | –", "-0.99 | -4.95 | 1.472 | –", "-0.72 | -3.59 | 0.658 | –", "-0.42 | -2.08 | 0.189 | (0.888)", "0.00 | 0.00 | 0.000 | (0.564)", "0.25 | 1.25 | 0.053 | 0.339", "0.50 | 2.50 | 0.196 | 0.159", "0.75 | 3.75 | 0.412 | 0.042", "1.00 | 5.00 | 0.682 | 0.000", "1.46 | 7.33 | (1.289) | 0.160", "1.89 | 9.44 | – | 0.621", "2.30 | 11.53 | – | 1.415", "2.73 | 13.69 | – | 2.602"]}, "host_crystal": {"primitive_cell_Å": ["3.1839 0.0000 0.0000", "-1.5920 2.7574 0.0000", "0.0000 0.0000 5.1846"], "supercell_matrix": [[3, -1, 1], [-2, -3, 2], [1, -2, -2]], "nearest_image_Å": 12.6, "means_over_directions_in_r²SCAN": {"optical_permittivity": 5.43, "static_permittivity": 9.95, "mean_longitudinal_optical_phonon_meV": 91}, "masses_of_one_band_and_valley_in_HSE06": {"electron": {"density_of_states": 0.2, "harmonic_mean": 0.2}, "hole": {"density_of_states": 1.4, "harmonic_mean": 0.51}}}, "notes_on_the_results": {"notes_with_values_in_HSE06_unless_they_name_another_method": ["In HSE06, DD-r²SCAN, HISS and r²SCAN the carrier changes its orbital on the defect between the minima. The curves keep to one orbital, so barriers beyond that change are less sure.", "In r²SCAN the level lies outside the gap, so one of the two charges would give up its carrier to a band."]}, "run_times": ["HSE06 relaxation and search for lower electronic states in our DFT code, 3 runs (156 atoms): 34 to 53 s each on one H200.", "HSE06 in our DFT code: both charges' relaxations, the points of both curves, and the searches for lower electronic states (156 atoms): 293 s on one H200.", "HSE06 relaxation of the perfect supercell, and band edges in the primitive cell, in our DFT code (156 atoms): 19 s on one H200.", "HSE06 electron–phonon couplings with the band edges in our DFT code (156 atoms): 151 s on one H200.", "DD-r²SCAN in our DFT code: both charges' relaxations, the points of both curves, and the searches for lower electronic states (156 atoms): 390 s on one H200.", "DD-r²SCAN relaxation of the perfect supercell, and band edges in the primitive cell, in our DFT code (156 atoms): 23 s on one H200.", "HISS in our DFT code: both charges' relaxations, the points of both curves, and the searches for lower electronic states (156 atoms): 392 s on one H200.", "HISS relaxation of the perfect supercell, and band edges in the primitive cell, in our DFT code (156 atoms): 28 s on one H200.", "r²SCAN in our DFT code: both charges' relaxations, the points of both curves, and the searches for lower electronic states (156 atoms): 1,073 s on 32 vCPUs (AMD EPYC).", "r²SCAN relaxation of the perfect supercell, and band edges in the primitive cell, in our DFT code (156 atoms): 24 s on 32 vCPUs (AMD EPYC)."]}